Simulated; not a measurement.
{"material": "rutile TiO₂ with 2 Y for Ti and 1 O vacancy in 12 formula units, in the lowest arrangement found, stress-free", "wanted": "its permittivity, soft modes and gap, as a capacitor's dielectric", "series": ["rutile TiO₂ with 2 M for Ti and 1 O vacancy in 12 formula units, in the lowest arrangement found, stress-free: M changes", "rutile TiO₂ with n times 2 Y for Ti and 1 O vacancy, in the lowest arrangement found, stress-free: the share changes"], "method": "Plane-wave PAW DFT in VASP 6.6.1 (a patched build, r10 and r13), at 0 K and without spin, in a neutral periodic cell, Ti₁₀Y₂O₂₃. It has a cutoff of 600 eV, mostly the GW potentials, a correction for Pulay stress, and 8 k-points, moved a quarter of a step off Γ. The learned potential PET-MAD relaxed all 38 distinct arrangements of the added and missing atoms. It then searched for distortions from 212 shaken starts, and PBEsol relaxed its lowest 7 minima and went on from the lowest. The arrangements had two searches, of which the second and longer favoured symmetric ones, and replaced the first only if PBEsol put it 3 meV per formula unit lower. As the cell repeats, its added Y atoms form endless sheets of sites under 4.7 Å apart. Each functional relaxed the atoms and the lattice itself, and went on downhill wherever a vibration at Γ was unstable, alone or with a strain, whose stiffness was taken from the learned potential. So only distortions with this cell's period were tried. Since the functionals then had different forms of the rutile cell, PBEsol relaxed another functional's form too. That gave no minimum of this phase over 0.5 meV per formula unit below the one that each functional already had, which may be such a form itself. Force constants are by central differences: along all 102 directions in PBEsol, and along the soft and polar ones (23 in r²SCAN+rVV10 and 27 in the LDA) in the others, with PBEsol's between the rest. Optical permittivities and Born charges are by perturbation theory, which VASP doesn't have for meta-GGAs. So each permittivity that is labelled r²SCAN+rVV10 has that functional's structure and forces, but PBEsol's optical part and Born charges on that structure. For fields of 1 MV/cm, the atoms are relaxed at fixed strain under the field's forces on their zero-field Born charges, with the symmetry that the field leaves. Gaps are on a finer mesh through Γ. A hybrid's is for the r²SCAN+rVV10 structure, as PBEsol's gap there plus the hybrid's change from it on a coarse mesh. The dielectric-dependent hybrid is PBE0 with its share of exact exchange set to 1 over PBEsol's mean optical permittivity there.", "definitions": "Permittivities are relative and at fixed strain, for one domain with classical ions at 0 K, and have no part from moving walls, hopping defects or carriers. a, b and c are the conventional axes of the ideal rutile structure, as this cell deforms them. Where it shears them, values along a, b and c are along the three perpendicular directions that lie nearest to them. A mean is a third of the trace. A numerical range is for every force constant being 0.1 eV/Å² stiffer or softer, and a permittivity is given as over a value where a direction that carries a dipole is too flat to resolve. The permittivity between two fields is the change in electric displacement over the change in field, each applied to the relaxed cell. An axis's soft mode is the lowest transverse vibration that gives at least a tenth of the ions' permittivity along it, or else the one that gives most. Where several give about a tenth, a slight change in the forces can change which that is. A negative frequency is an imaginary one. A polar distortion is one that allows a polarisation which the ions on their ideal sites wouldn't, and may be only a dopant's off-centring. Shifts are from the nearest ideal sites, less the anions' mean shift. Their polarisation has no part from the electrons, and includes that of the atoms that move around a dopant or vacancy, which isn't ferroelectricity. Space groups hold within 0.012 Å, and coordinations are Hoppe's effective ones. A cell's framework is the bonds of the cations on Ti's sites, up to 1.3 times each one's mean length. The cell counts as its phase while it keeps most of the ideal framework's bonds, gains few others, and keeps roughly its shape, so it may be tilted, distorted, or rebuilt around a dopant.", "known_errors": ["Against measurements, where the first method is judged by marks that were set beforehand. In these checks alone, a cell with any polar distortion counts as having a 1/ε of 0, since none of the measured crystals is ferroelectric.", "1/ε of rutile, anatase, SnO₂ and GeO₂ at room temperature, in r²SCAN+rVV10, PBEsol and the LDA: 7 values are off by a mean 27%, 31% and 21%, or with signs −23%, −31% and −19% (mark 20%). That misses.", "1/ε of rutile, titanates and BaZrO₃ under 50 K, in r²SCAN+rVV10, PBEsol and the LDA: 6 values are off by a mean 32%, 49% and 31%, or with signs −27%, −49% and −2.7% (mark 20%). That misses.", "1/ε between undoped oxides or their axes, in r²SCAN+rVV10, PBEsol and the LDA: 20 changes are off by 23%, 24% and 26% of their mean size (mark 50%); the sign is right in 20, 20 and 20 of 20 (mark 80%). That passes. Scored again afterwards, with each polar cell's own permittivity: 20 changes are off by 24%, 26% and 26% of their mean size; the sign is right in 20, 19 and 20 of 20.", "1/ε with doping or alloying, in rutile, perovskites and MgO, where Al in rutile has only a sign, in r²SCAN+rVV10, PBEsol and the LDA: 7 changes are off by 132%, 122% and 136% of their mean size (mark 50%); the sign is right in 8, 5 and 7 of 10 (mark 80%). That misses. Scored again afterwards, with each polar cell's own permittivity: 7 changes are off by 62%, 72% and 63% of their mean size; the sign is right in 8, 6 and 7 of 10.", "SrTiO₃'s permittivity between ±1 MV/cm at room temperature, from a fit that is probably extrapolated, and which of two directions in rutile a field lowers more, in r²SCAN+rVV10, PBEsol and the LDA: 1 value is off by 39%, 54% and 17%, or with signs 39%, 54% and 17% (mark 30%); the sign is right in 1, 1 and 1 of 1 (mark 100%). That misses.", "Undoped oxides' soft modes at room temperature, in r²SCAN+rVV10, PBEsol and the LDA: 11 values are off by a mean 17%, 27% and 15%, or with signs −14%, −27% and −9% (mark 15%). That misses.", "Undoped oxides' lattice constants at room temperature, in r²SCAN+rVV10, PBEsol and the LDA: 12 values are off by a mean 0.2%, 0.3% and 1.2%, or with signs −0.2%, −0.3% and −1.2% (mark 0.5%). That passes.", "Undoped oxides' optical permittivity, which for the first method is PBEsol's on its structure, in r²SCAN+rVV10, PBEsol and the LDA: 7 values are off by a mean 15%, 16% and 15%, or with signs 15%, 16% and 15% (mark 10%). That misses.", "Undoped oxides' gaps, mostly optical ones, in HSE06, the dielectric-dependent hybrid, r²SCAN+rVV10, PBEsol and the LDA: 18 values are off by a mean 8%, 6%, 29%, 42% and 40%, or with signs −2.6%, 3.0%, −29%, −42% and −40% (mark 10%); 11 changes are off by 38%, 20%, 38%, 48% and 43% of their mean size (mark 50%); the sign is right in 10, 11, 10, 9 and 10 of 11 (mark 80%). That passes.", "Undoped rutile TiO₂ is much too soft here. Its permittivity in r²SCAN+rVV10 is about 270 along a and 440 along c, against a measured 90 and 167 at room temperature, and 115 and 251 at 4 K (Samara and Peercy). So it probably turns polar too readily with strain or dopants. In PBEsol even the stress-free crystal distorts, by its vibration at (½, ½, ¼), which the real one doesn't.", "A ferroelectric cell's permittivity is that of one frozen domain. So a dopant or strain that makes it more polar can lower it here, and yet raise it at room temperature, by bringing the Curie point nearer. No such permittivity has a check against measurements.", "A finer k-mesh moved a soft mode's force constant by up to 0.1 eV/Å² in rutile, anatase and SrTiO₃, which is about 3% of a permittivity of 100, and 30% of one of 1,000. Equivalent axes can differ by as much. Four cases were repeated whole on finer meshes, which moved their gaps by under 1%.", "In the first 63 repeats in Quantum ESPRESSO, with other potentials, PBEsol's 1/ε differed by a median 3%. Soft crystals differed more: KTaO₃'s permittivity was about 330 here and 2,500 there, and BaO's 109 and 75.", "A doped cell is one arrangement, and not an average over them. So the arrangement, and the cell's shape, can decide the sign of a change, and of a trend with the share.", "The learned potential slightly favours polar forms. Of the first 135 cells that were searched again from another seed, two ended lower, by 1 and 4 meV per formula unit. "], "doubts": ["Some of these results are doubtful; see the notes after them."], "static_permittivity_along_a_b_c": {"r²SCAN+rVV10": [41.5, 45.5, 50.2], "PBEsol": ["over 62", "over 62", 47.1], "LDA": [40.4, 50.3, 76.9]}, "mean_static_permittivity": {"r²SCAN+rVV10": 45.7, "PBEsol": "over 56", "LDA": 55.9}, "principal_static_permittivities": {"r²SCAN+rVV10": [21.8, 48.7, 66.8], "PBEsol": [21.6, 47.5, "over 100"], "LDA": [23.4, 60.6, 83.7]}, "optical_permittivity_along_a_b_c": {"PBEsol on the r²SCAN+rVV10 structure": [5.8, 5.83, 6.45], "PBEsol": [5.73, 5.73, 6.38], "LDA": [5.96, 5.99, 6.64]}, "along each form's most polarisable axis (b in r²SCAN+rVV10 and PBEsol, by PBEsol's values; c in the LDA, by r²SCAN+rVV10's values)": {"static_permittivity's_numerical_range": {"r²SCAN+rVV10": [42.0, 53.5], "PBEsol": [61.8, "no upper bound"], "LDA": [71.3, 86.2]}, "permittivity_between_fields_of_±1_MV_per_cm": {"r²SCAN+rVV10": 74.0, "PBEsol": 63.1, "LDA": 130}, "polarisation_gained_in_each_field_uC_per_cm2": {"r²SCAN+rVV10": [3.83, 9.11], "PBEsol": [5.64, 5.36], "LDA": [5.49, 17.34]}, "energy_stored_in_each_field_J_per_cm3": {"r²SCAN+rVV10": [1.9, 1.88], "PBEsol": [1.84, 1.74], "LDA": [2.59, 8.23]}}, "soft_mode_along_a_b_c_per_cm": {"r²SCAN+rVV10": [76, 37, 233], "PBEsol": [-14, -14, 227], "LDA": [35, 35, 65]}, "its_share_of_the_ions'_permittivity": {"r²SCAN+rVV10": [0.13, 0.15, 0.14], "PBEsol": [0.59, 0.59, 0.15], "LDA": [0.16, 0.35, 0.2]}, "the_cell's_lowest_and_highest_optical_vibration_per_cm": {"PBEsol": [-14, 834]}, "gap_eV": {"r²SCAN+rVV10": 2.43, "PBEsol": 2.04, "LDA": 2.02, "HSE06": 3.68, "dielectric-dependent hybrid": 3.61}, "dielectric-dependent_hybrid's_share_of_exact_exchange": 0.166, "space_group": {"r²SCAN+rVV10": "P1, with a polar distortion", "PBEsol": "Pm, whose arrangement is itself polar", "LDA": "P1, with a polar distortion"}, "a_b_c_A": {"r²SCAN+rVV10": [4.682, 4.687, 3.084], "PBEsol": [4.704, 4.704, 3.07], "LDA": [4.616, 4.63, 3.054]}, "angles_deg": {"r²SCAN+rVV10": [90.1, 89.8, 94.3], "PBEsol": [90.2, 89.8, 94.7], "LDA": [90.1, 89.8, 94.0]}, "volume_per_formula_unit_A3": {"r²SCAN+rVV10": 33.75, "PBEsol": 33.87, "LDA": 32.56}, "mean_polar_shift_of_Ti_along_a_b_c_A": {"r²SCAN+rVV10": [-0.04, 0.047, 0.021], "PBEsol": [-0.046, 0.046, 0.025], "LDA": [-0.035, 0.046, 0.005]}, "polarisation_of_the_ions'_shifts_by_formal_charges_uC_per_cm2": {"r²SCAN+rVV10": 8.9, "PBEsol": 9.1, "LDA": 9.7}, "saddles_that_it_left": {"r²SCAN+rVV10": ["Pm, with a vibration of 22i per cm, for a gain of 0.22 meV per formula unit"], "LDA": ["Pm, with a vibration of 48i per cm, for a gain of 3.61 meV per formula unit"]}, "what_explains_them_in_r²SCAN+rVV10": {"by_element": {"Y": {"mean_bond_A": 2.232, "shortest_bond_A": 2.187, "coordination": 6.0, "largest_shift_A": 0.29, "mean_PBEsol_born_charge_along_a_b_c_e": [4.15, 4.1, 4.88]}, "Ti": {"mean_bond_A": 1.916, "shortest_bond_A": 1.739, "coordination": 5.1, "largest_shift_A": 0.43, "mean_PBEsol_born_charge_along_a_b_c_e": [5.35, 5.39, 6.18]}, "O": {"largest_shift_A": 0.36, "mean_PBEsol_born_charge_along_a_b_c_e": [-2.69, -2.7, -3.11]}}, "framework's_bonds": {"ideal": 69, "lost": 0, "new": 0}, "cations_on_the_sites_beside_each_anion_vacancy": ["Ti Ti Ti"], "valence_edge": {"over_the_mean_potential_at_the_oxygen_cores_eV": 122.62, "elements'_shares": {"O": 0.98}}, "conduction_edge": {"over_the_mean_potential_at_the_oxygen_cores_eV": 125.05, "elements'_shares": {"Ti": 0.89, "O": 0.09}}}, "changes": {"from": "rutile TiO₂, stress-free", "1000 over the mean static permittivity": {"r²SCAN+rVV10": 18.8, "PBEsol": 8.4, "LDA": 13.8, "methods_agree_on_the_sign": "yes", "note": "In PBEsol this change is only an estimate, since a direction in this cell is too flat to resolve. With a force constant of 0.02 eV/Å² there, 1000 over that cell's permittivity is 10.5, but it could be from 0 to 17.7."}, "the permittivity between fields of ±1 MV/cm along the most polarisable axis": {"r²SCAN+rVV10": -230.0, "PBEsol": -351.9, "LDA": -142.0, "methods_agree_on_the_sign": "yes"}, "the gap, in eV": {"r²SCAN+rVV10": 0.22, "PBEsol": 0.17, "LDA": 0.18, "HSE06": 0.28, "dielectric-dependent hybrid": 0.61, "methods_agree_on_the_sign": "yes"}}, "second_code": {"method": "PBEsol in Quantum ESPRESSO 7.5, with PseudoDojo's norm-conserving potentials at 100 Ry, on VASP's PBEsol structure and k-points. It has its own optical permittivity, Born charges and forces, with the ions free only along VASP's responses to fields. A negative inverse means that this structure is unstable there.", "1000_over_each_principal_static_permittivity": {"VASP": [4.6, 21.0, 46.3]}, "mean_optical_permittivity": {"VASP": 5.95}, "its_pressure_less_VASP's_GPa": -0.4}, "r²SCAN+rVV10_structure": {"cell_A": [[4.501, 4.506, 0.002], [4.856, -4.862, 0.014], [-0.015, 0.011, -9.253]], "fractional_positions": {"Y": "0.9956 0.4962 0.8358; 0.5327 0.0300 0.8350", "Ti": "0.9995 0.4538 0.4951; 0.9992 0.4575 0.1767; 0.0068 0.9750 0.6512; 0.4968 0.0477 0.4933; 0.9983 0.9678 0.3213; 0.4965 0.9405 0.1760; 0.0059 0.0027 0.9935; 0.4977 0.5142 0.6673; 0.4985 0.5334 0.3601; 0.4975 0.5375 0.9822", "O": "0.9713 0.1742 0.8437; 0.9976 0.8216 0.8293; 0.2038 0.5012 0.6438; 0.0032 0.1961 0.4986; 0.0067 0.8125 0.4921; 0.2001 0.4860 0.3317; 0.0003 0.1916 0.1706; 0.0071 0.8006 0.1752; 0.2152 0.4861 0.0274; 0.4973 0.3473 0.8319; 0.3018 0.0188 0.6479; 0.7071 0.0104 0.6319; 0.4984 0.3208 0.4956; 0.3071 0.0124 0.3288; 0.6914 0.0055 0.3294; 0.3040 0.0043 0.0235; 0.7058 0.9885 0.0371; 0.5004 0.7015 0.8290; 0.4950 0.7053 0.4984; 0.4943 0.6752 0.1769; 0.7915 0.5026 0.6413; 0.7974 0.4884 0.3319; 0.7784 0.4879 0.0301"}}, "notes_on_the_results": {"doubts": ["The rutile cell ends in another form in PBEsol than in the LDA, so their values are for different structures, in which some distances differ by about 0.7 Å or more, even at one volume.", "The rutile cell is partly rebuilt, since in the LDA its framework has 1 bond that the ideal phase lacks.", "In PBEsol a vibration that carries a dipole is so soft that the static permittivity along each form's most polarisable axis (b in r²SCAN+rVV10 and PBEsol, by PBEsol's values; c in the LDA, by r²SCAN+rVV10's values) is uncertain by more than 20%.", "The two codes differ by over 25% on a principal 1/ε, though in VASP one direction is too flat to resolve.", "In r²SCAN+rVV10 a field of 1 MV/cm seems to switch the cell to another polarisation or form, which may even lie slightly lower, so the permittivity between the fields includes that jump, and may not be reversible.", "In the LDA a field of 1 MV/cm polarises it over 50% more than its static permittivity would, so it's probably driven into or near another form, and may not come back.", "In r²SCAN+rVV10, PBEsol and the LDA the cell is polar, so its permittivity may be a frozen ferroelectric's, and far from that at room temperature.", "In PBEsol a vibration is so flat that the space group, and the directions of any tilts or polarisation, aren't settled."]}, "run_times": ["a search with the learned potential PET-MAD, 3 runs (35 atoms): 140 to 448 s each on 16 vCPUs (AMD EPYC, Intel Xeon).", "a search with the learned potential PET-MAD, 3 runs (35 atoms): 340 to 439 s each on 32 vCPUs (AMD EPYC).", "PBEsol permittivity and Born charges by perturbation theory in Quantum ESPRESSO (35 atoms): 1,811 s on 32 vCPUs (AMD EPYC).", "PBEsol forces on displaced atoms in Quantum ESPRESSO, 3 runs (35 atoms): 380 to 711 s each on 32 vCPUs (AMD EPYC, Intel Xeon)."]}